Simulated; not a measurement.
{"material": "amorphous SiO₂/largely crystalline HfO₂ with an oxide layer of 75% Ba and 25% Sc", "family": "dipole layers between amorphous silica and largely crystalline hafnia", "design": {"dopant": "Ba", "codopant": "Sc", "share": 25}, "added_cations_1e14_per_cm2": {"Ba": 5.44, "Sc": 1.81}, "method": "Learned potentials made this structure. NEP89 quenched the two films, and PET-MAD relaxed them, and then, with every mass set to 25 u, melted the middle of the stack at 5000 K, held it at 3200 K for 4.5 ps, cooled it to 1400 K in 9 ps and then to 100 K, and relaxed it. r²SCAN at 500 eV (PAW, Γ point, dipole correction) then relaxed it for up to 12 steps, towards 0.12 eV/Å. Atoms tagged 0 stayed where the potentials put them, and those tagged 2 moved as one body. The undoped stacks' and crystalline oxides' values were calculated beforehand in the DFT code, with the same PAW files. A threshold shift is the vacuum step of a blank, which is the same stack with a layer of HfO₂, less this stack's.", "check_against_measurements": "This method missed its check: for six elements, differences between mean shifts were 0.32 V off, where 0.25 was allowed and predicting no change gives 0.44. That supports a large change's direction, and not its size. The other quantities are unchecked. No measured shift was compared for Ba. Measured with Sc alone, in other stacks: −0.05 V for a whole film of its oxide, with fixed charge taken out (Adachi et al., ECS Transactions 11(4), 157, 2007).", "limits": "There is no silicon channel, gate metal or fixed charge, and the layer was put at the interface by hand. The potentials have no explicit long-range electrostatics. PET-MAD's energies favour large dipoles more than r²SCAN's do, so it probably exaggerates differences between layers. The slab's free faces can set its gap. The melt's height is fixed by an assumed volume for each oxide, which the added thickness mostly repeats.", "note": "This is one small glass. Its step scatters from glass to glass by 0.6 to 1.2 V, depending on the layer, so only the mean of many is a prediction. A state's shares are as the DFT code divides it among the atoms, and another division would give other shares.", "zero_of_the_shifts": "The blank only adds HfO₂ to HfO₂, which should shift nothing, yet its vacuum step lies 0.26 ± 0.05 V from that of the stack with no layer, for an unknown cause. So the zero of these shifts is unsure by about that much, and those from the blank were mostly more negative than the measured ones.", "threshold_shift_of_all_cells_V": {"mean": -1.13, "standard_error": 0.088, "cells": 126, "mean_from_the_stack_with_no_layer": -0.873}, "r2SCAN": {"vacuum_step_hafnia_less_silica_eV": -2.002, "slab_gap_eV": 3.53, "highest_filled_state_shares": {"O": 0.92, "Si": 0.04, "Hf": 0.0, "Ba": 0.04, "Sc": 0.0}, "lowest_empty_state_shares": {"O": 0.42, "Si": 0.0, "Hf": 0.57, "Ba": 0.0, "Sc": 0.0}, "threshold_shift_V": 0.358, "largest_force_left_eV_per_angstrom": 0.056, "dopants": {"Ba": {"effective_coordination_number": 5.33, "oxygen_bond_angstrom": 2.698, "share_of_its_oxygens_on_Si": 0.48, "share_of_its_oxygens_on_Hf": 0.52}, "Sc": {"effective_coordination_number": 4.22, "oxygen_bond_angstrom": 2.012, "share_of_its_oxygens_on_Si": 0.56, "share_of_its_oxygens_on_Hf": 0.33}}, "Si_O_Si_bridges": 43, "oxygens_on_one_Si": 10, "O_O_bonds": 0}, "structure_from_the_learned_potentials": {"cell_angstrom": [10.5, 10.5, 30.0], "elements": "O O O O O O Si Si Si O O O Si O Si Si Si Si O O O O O Si O O O Si O O Si O O O Si O O O Si O O Si O O O O O Si Si O Si O O O O O Si O O Si O Si O Si Si Si O O Si O O O O Hf Hf O Hf Hf O O Hf O O O Hf O O O O O O O Hf O Hf O O O O O Hf Hf O O O Hf Hf Hf O Hf O Hf O O O Hf O Hf O O O O O Hf O O O O O Hf O O Hf O Hf O O O Hf O O Hf Hf O O Ba O Ba Ba Ba O Sc O O O O O Ba Sc O Ba", "tags": "11001100000011010001100001110101101101101100000100001011100001010101011112222112122221212122212121222122211211112112121221211112221211111111221211111111111111111", "positions_angstrom": [[8.233, 4.523, 12.151], [2.853, 3.125, 11.409], [2.245, 6.961, 6.25], [9.739, 0.756, 5.463], [0.978, 1.31, 11.504], [7.379, 10.075, 10.208], [4.377, 3.445, 7.031], [8.325, 4.834, 6.812], [2.793, 5.748, 7.178], [3.972, 4.904, 6.399], [1.731, 2.239, 9.102], [9.006, 8.667, 5.791], [4.731, 10.171, 14.463], [4.938, 9.304, 13.047], [6.05, 4.673, 9.04], [6.663, 2.188, 14.203], [5.438, 9.182, 6.868], [8.047, 7.608, 6.588], [8.058, 1.578, 7.234], [0.582, 0.275, 15.002], [4.165, 7.997, 10.741], [2.16, 9.079, 8.001], [0.265, 2.458, 7.04], [9.608, 6.411, 8.823], [4.755, 3.789, 8.592], [6.91, 3.763, 10.091], [3.199, 4.567, 13.565], [1.12, 10.17, 11.474], [3.973, 8.956, 6.192], [0.235, 3.747, 11.037], [6.451, 1.424, 7.112], [5.379, 4.352, 12.088], [1.451, 8.233, 14.756], [10.213, 9.863, 7.67], [9.754, 4.985, 11.597], [10.408, 5.823, 12.785], [1.187, 9.284, 5.593], [5.612, 6.078, 9.685], [1.765, 9.754, 15.257], [9.506, 5.06, 7.924], [9.447, 6.003, 10.36], [3.687, 4.432, 12.083], [5.422, 9.258, 8.511], [1.712, 4.614, 7.65], [3.032, 2.526, 6.918], [6.487, 8.022, 6.461], [5.645, 2.652, 6.4], [4.08, 6.585, 9.947], [9.346, 2.083, 6.374], [3.34, 6.514, 8.491], [2.411, 8.58, 6.465], [6.914, 4.845, 7.659], [6.932, 2.323, 12.54], [8.411, 7.38, 8.197], [0.68, 9.646, 10.034], [10.212, 3.182, 16.018], [1.46, 2.666, 10.69], [0.404, 7.352, 8.594], [8.251, 6.157, 5.875], [1.647, 2.975, 7.672], [6.047, 0.08, 6.308], [4.153, 9.383, 11.572], [5.942, 1.275, 8.645], [6.845, 3.736, 11.707], [10.173, 9.781, 6.05], [5.995, 10.402, 9.538], [8.738, 3.546, 5.89], [4.842, 0.048, 10.714], [0.667, 8.96, 8.614], [6.61, 3.65, 14.879], [0.079, 9.44, 12.433], [7.918, 1.472, 14.919], [2.435, 4.564, 17.229], [2.047, 4.275, 23.004], [9.044, 4.268, 23.01], [0.295, 0.133, 22.713], [0.3, 6.858, 24.106], [0.851, 3.534, 17.544], [7.622, 3.012, 18.085], [7.298, 5.384, 22.726], [7.29, 10.306, 20.142], [7.298, 0.134, 22.719], [5.549, 5.714, 24.537], [0.279, 2.855, 22.522], [3.796, 1.605, 24.105], [8.988, 4.22, 20.957], [2.045, 0.465, 24.523], [3.945, 10.237, 19.047], [5.544, 2.903, 24.49], [5.894, 1.7, 20.23], [2.055, 8.158, 24.469], [3.814, 8.107, 22.517], [0.291, 1.606, 24.105], [0.341, 0.068, 19.189], [3.805, 6.86, 24.105], [1.888, 7.221, 19.775], [9.051, 8.155, 24.483], [5.034, 6.834, 20.673], [2.051, 5.718, 24.529], [2.038, 2.905, 24.472], [5.55, 9.52, 23.001], [0.162, 8.45, 20.051], [9.047, 0.46, 24.53], [3.799, 0.134, 22.711], [5.555, 8.156, 24.48], [7.398, 3.235, 20.007], [5.885, 8.805, 17.645], [5.55, 4.269, 23.013], [6.975, 10.407, 18.217], [4.15, 0.934, 20.718], [2.389, 1.636, 20.131], [6.947, 6.564, 20.727], [5.541, 0.46, 24.528], [8.477, 5.409, 16.363], [1.933, 4.542, 20.94], [7.294, 1.606, 24.112], [2.118, 9.5, 20.914], [9.046, 9.519, 23.003], [4.309, 7.728, 18.292], [9.053, 5.713, 24.534], [3.804, 2.856, 22.524], [9.487, 6.813, 20.385], [3.802, 5.382, 22.72], [2.152, 0.399, 18.352], [0.227, 3.047, 19.438], [2.084, 9.564, 16.867], [10.452, 5.352, 18.292], [9.037, 2.903, 24.488], [7.292, 2.853, 22.527], [2.048, 9.524, 22.997], [7.094, 8.218, 19.527], [0.296, 5.381, 22.72], [3.661, 8.218, 20.182], [2.028, 1.904, 17.198], [0.086, 1.505, 20.607], [8.597, 1.506, 20.393], [9.098, 9.556, 20.911], [5.403, 9.702, 20.952], [0.167, 5.114, 20.283], [5.952, 4.395, 20.906], [0.294, 8.105, 22.52], [7.302, 6.86, 24.112], [8.652, 6.556, 17.964], [7.304, 8.104, 22.522], [2.625, 9.776, 11.884], [3.933, 4.719, 19.41], [5.354, 9.369, 15.72], [6.975, 6.365, 14.557], [9.01, 10.03, 16.308], [1.812, 2.585, 14.368], [10.04, 8.125, 18.149], [8.209, 3.407, 16.256], [7.403, 5.494, 19.122], [7.306, 7.724, 16.876], [3.341, 5.602, 10.994], [5.369, 1.165, 14.269], [8.736, 8.179, 14.132], [1.922, 6.956, 17.005], [10.465, 7.726, 13.475], [3.138, 10.434, 14.634], [8.13, 10.277, 12.449]]}, "structure_after_r2SCAN": {"cell_angstrom": [10.5, 10.5, 30.0], "elements": "O O O O O O Si Si Si O O O Si O Si Si Si Si O O O O O Si O O O Si O O Si O O O Si O O O Si O O Si O O O O O Si Si O Si O O O O O Si O O Si O Si O Si Si Si O O Si O O O O Hf Hf O Hf Hf O O Hf O O O Hf O O O O O O O Hf O Hf O O O O O Hf Hf O O O Hf Hf Hf O Hf O Hf O O O Hf O Hf O O O O O Hf O O O O O Hf O O Hf O Hf O O O Hf O O Hf Hf O O Ba O Ba Ba Ba O Sc O O O O O Ba Sc O Ba", "tags": "11001100000011010001100001110101101101101100000100001011100001010101011112222112122221212122212121222122211211112112121221211112221211111111221211111111111111111", "positions_angstrom": [[8.194, 4.403, 12.12], [2.805, 3.104, 11.421], [2.245, 6.961, 6.25], [9.739, 0.756, 5.463], [0.947, 1.296, 11.509], [7.406, 10.071, 10.16], [4.377, 3.445, 7.031], [8.325, 4.834, 6.812], [2.793, 5.748, 7.178], [3.972, 4.904, 6.399], [1.731, 2.239, 9.102], [9.006, 8.667, 5.791], [4.667, 10.014, 14.418], [4.903, 9.194, 12.998], [6.05, 4.673, 9.04], [6.528, 2.027, 14.097], [5.438, 9.182, 6.868], [8.047, 7.608, 6.588], [8.058, 1.578, 7.234], [0.528, 0.068, 14.959], [4.12, 7.984, 10.704], [2.16, 9.079, 8.001], [0.265, 2.458, 7.04], [9.608, 6.411, 8.823], [4.755, 3.789, 8.592], [6.906, 3.725, 10.053], [3.208, 4.525, 13.571], [1.108, 10.162, 11.463], [3.973, 8.956, 6.192], [0.18, 3.704, 10.954], [6.451, 1.424, 7.112], [5.35, 4.3, 12.045], [1.43, 8.03, 14.583], [10.213, 9.863, 7.67], [9.7, 4.904, 11.556], [10.35, 5.698, 12.769], [1.187, 9.284, 5.593], [5.611, 6.066, 9.711], [1.689, 9.52, 15.179], [9.506, 5.06, 7.924], [9.406, 5.989, 10.361], [3.661, 4.402, 12.076], [5.422, 9.258, 8.511], [1.712, 4.614, 7.65], [3.032, 2.526, 6.918], [6.487, 8.022, 6.461], [5.645, 2.652, 6.4], [4.069, 6.561, 9.944], [9.346, 2.083, 6.374], [3.34, 6.514, 8.491], [2.411, 8.58, 6.465], [6.914, 4.845, 7.659], [6.816, 2.204, 12.446], [8.411, 7.38, 8.197], [0.683, 9.669, 10.013], [10.158, 2.859, 15.816], [1.426, 2.643, 10.68], [0.404, 7.352, 8.594], [8.251, 6.157, 5.875], [1.647, 2.975, 7.672], [6.047, 0.08, 6.308], [4.137, 9.364, 11.53], [5.942, 1.275, 8.645], [6.793, 3.642, 11.659], [10.173, 9.781, 6.05], [6.009, 10.398, 9.525], [8.738, 3.546, 5.89], [4.872, 0.027, 10.715], [0.667, 8.96, 8.614], [6.49, 3.465, 14.802], [0.08, 9.383, 12.389], [7.784, 1.265, 14.765], [2.338, 4.193, 16.962], [1.951, 3.796, 22.824], [8.948, 3.79, 22.831], [0.199, -0.345, 22.533], [0.204, 6.38, 23.926], [0.749, 3.195, 17.358], [7.644, 2.59, 17.896], [7.202, 4.905, 22.546], [7.204, 9.871, 20.019], [7.202, -0.344, 22.54], [5.454, 5.236, 24.357], [0.184, 2.376, 22.342], [3.7, 1.127, 23.926], [8.895, 3.804, 20.773], [1.949, -0.013, 24.343], [3.864, 9.864, 18.878], [5.448, 2.424, 24.31], [5.821, 1.265, 20.077], [1.959, 7.68, 24.289], [3.718, 7.629, 22.337], [0.196, 1.128, 23.925], [0.235, -0.335, 19.067], [3.709, 6.382, 23.925], [1.759, 6.739, 19.591], [8.955, 7.677, 24.303], [4.91, 6.363, 20.466], [1.955, 5.24, 24.349], [1.943, 2.426, 24.292], [5.455, 9.042, 22.821], [0.066, 8.045, 19.866], [8.951, -0.018, 24.35], [3.704, -0.344, 22.531], [5.459, 7.678, 24.3], [7.335, 2.789, 19.812], [5.785, 8.456, 17.517], [5.454, 3.791, 22.833], [6.9, 10.024, 18.107], [4.078, 0.501, 20.57], [2.259, 1.168, 20.089], [6.835, 6.09, 20.54], [5.446, -0.019, 24.348], [8.436, 5.126, 16.184], [1.85, 4.094, 20.761], [7.198, 1.128, 23.933], [2.02, 9.017, 20.728], [8.95, 9.041, 22.824], [4.182, 7.341, 18.095], [8.957, 5.234, 24.354], [3.708, 2.377, 22.344], [9.368, 6.404, 20.176], [3.706, 4.904, 22.541], [2.051, 0.022, 18.25], [0.15, 2.663, 19.262], [1.96, 9.204, 16.774], [10.363, 4.973, 18.114], [8.942, 2.425, 24.308], [7.196, 2.375, 22.348], [1.953, 9.046, 22.817], [6.967, 7.788, 19.367], [0.201, 4.902, 22.54], [3.543, 7.739, 19.989], [1.971, 1.566, 17.167], [0.017, 1.148, 20.446], [8.515, 1.076, 20.234], [8.988, 9.085, 20.748], [5.293, 9.252, 20.781], [0.097, 4.728, 20.103], [5.87, 3.952, 20.716], [0.198, 7.627, 22.34], [7.207, 6.382, 23.932], [8.547, 6.22, 17.811], [7.208, 7.626, 22.342], [2.627, 9.817, 11.852], [3.844, 4.274, 19.171], [5.324, 9.202, 15.643], [6.966, 6.172, 14.379], [8.918, 9.807, 16.233], [1.992, 2.366, 14.328], [9.945, 7.765, 17.967], [8.158, 3.13, 16.076], [7.291, 5.079, 18.914], [7.196, 7.392, 16.722], [3.326, 5.577, 10.99], [5.203, 1.052, 14.209], [8.701, 8.072, 14.047], [1.802, 6.588, 16.75], [10.414, 7.623, 13.346], [3.077, 10.229, 14.63], [8.146, 10.2, 12.408]]}, "run_times": ["melt and quench of 2 cells with the learned potential PET-MAD, 64 runs (161 atoms): 2,143 to 4,355 s each on 4 vCPUs (AMD EPYC, Intel Xeon).", "r²SCAN relaxation, 127 runs (161 atoms): 105 to 1,159 s each on 16 vCPUs (AMD EPYC, Intel Xeon).", "HSE06 single point, 4 runs (161 atoms): 403 to 1,160 s each on 16 vCPUs (AMD EPYC, Intel Xeon)."]}